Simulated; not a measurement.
{"formula": "GaS2BrO8", "space_group": "C2/m", "property": "refractive index and optical absorption", "method": {"name": "r²SCAN by independent particles, moved to HSE06's gap, without excitons, local fields, phonons or spin–orbit coupling", "program": "dft", "known_error": "In our tests on 54 crystals with direct gaps over 1.2 eV, it missed the refractive index measured below the gap by 3% on average, while Abbe numbers were about a quarter too high, and absorption near the edge was often only half the measured."}, "notes": ["Local fields, which are strong in a molecule or a molecular ion, would lower the index most along its bonds, and can halve the birefringence.", "The onsets share the error of HSE06's gap. In our tests on 31 oxides and halides of Zn, Cd, Ga, In, Ge, Sn or Sb, HSE06's gap was nearly always narrower than the measured one, by 0.55 eV on average.", "Coordinates of k are in the reciprocal axes of the conventional cell.", "The remaining notes are on the crystal's structure and ground state.", "The gap in r²SCAN is typically 20 to 30% too narrow, by our tests."], "caution": "Some of these results are doubtful; see the notes after them.", "structure": {"cell": {"a": 8.694, "b": 5.078, "c": 8.291, "beta": 103.82}, "sites": [["Ga", "2a", 0, 0, 0], ["S", "4i", 0.3046, 0, 0.8045], ["Br", "2c", 0, 0, 0.5], ["O", "4i", 0.1864, 0, 0.9036], ["O", "4i", 0.2354, 0, 0.6224], ["O", "8j", 0.0944, 0.264, 0.1606]], "relaxed_in": "r²SCAN", "starting_structure": "a calculated one from the Alexandria database"}, "values": {"refractive_index_at_long_wavelengths": 1.66, "electronic_permittivity": 2.77, "refractive_index_at_589_nm": 1.69, "refractive_index_at_589_nm_by_polarisation": {"along b": 1.58, "at 23° from c": 1.59, "at 37° from a": 1.87}, "birefringence_at_long_wavelengths": 0.259, "birefringence_at_589_nm": 0.288, "abbe_number": 41, "onset_of_direct_absorption_at_1_per_μm_eV": 5.51, "onset_above_band_gap_eV": 1.52, "onset_of_direct_absorption_at_10_per_μm_eV": 5.65, "direct_absorption_at_589_nm_per_μm": 0, "efficiency_of_an_ideal_solar_cell_0.5_μm_thick_by_direct_absorption_percent": 0.0}, "ground_state": {"method": "r²SCAN", "program": "dft", "energy_above_hull_meV_per_atom": 56, "magnetic_order": "none"}, "notes_on_the_results": {"notes": ["Every transition is moved up by 1.20 eV, which makes the least direct gap 3.99 eV, as in HSE06. That is also its band gap.", "The transition across r²SCAN's least direct gap, at the zone-boundary point k = (1, 0, −0.5), is forbidden or nearly so: its Kane energy 2|p|²/m is under 0.01 eV. The first transition at that point whose mean Kane energy is 1 eV or more lies 1.68 eV higher.", "Direct absorption that is under 1 per μm, but can still matter in a thick piece, begins at the least direct gap of 3.99 eV.", "Some polarisation reaches 1 per μm at 4.67 eV, but from 5.03 to 5.41 eV none does, and only at 6.43 eV do they all. The first polarisation lies nearly perpendicular to the bc plane and the last at 15° from c, 71° apart. In between, the strongest absorption falls back to 0.00 per μm, at 5.20 eV.", "Up to 11 eV, the mean ε₂, smoothed by 0.1 eV, has peaks of 3.3 at 5.9 eV, 2.0 at 7.6 eV and 1.9 at 8.1 eV.", "A weaker band lies below the main absorption, and the onset at 1 per μm may be either's."]}, "run_times": {"this_property": ["HSE06 single point with band energies (12 atoms, 63 k-points, bands at 9 k-points): 16 s on 16 vCPUs (Intel Xeon).", "r²SCAN single point with independent-particle optics (12 atoms, 108 k-points, 78 bands, k·p interpolation between the k-points): 78 s on 4 vCPUs (Intel Xeon).", "r²SCAN single point with independent-particle optics (12 atoms, 108 k-points, 1 k-point for the optics, 20 empty bands): 25 s on 4 vCPUs (Intel Xeon).", "Together these used 11 vCPU-minutes."]}}